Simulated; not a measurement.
{"formula": "Ba2CdP2", "space_group": "Cmc2_1", "property": "band gap", "method": {"name": "HSE06, without phonons or spin–orbit coupling, but for the values that name the coupling", "program": "dft", "known_error": "In our tests on 150 semiconductors to which it gave 1 to 4 eV, HSE06 missed the measured gap by 0.3 eV on average, and was up to about 1 eV too narrow in ionic ones."}, "structure": {"cell": {"a": 4.477, "b": 17, "c": 7.949}, "sites": [["Ba", "4a", 0, 0.0417, 0], ["Ba", "4a", 0, 0.2035, 0.3343], ["Cd", "4a", 0, 0.4054, 0.1454], ["P", "4a", 0, 0.1711, 0.7225], ["P", "4a", 0, 0.4424, 0.8035]], "relaxed_in": "r²SCAN+rVV10", "starting_structure": "a calculated one, made by putting other elements into a structure from the Materials Project or the Crystallography Open Database and relaxing it with the learned potential PET-OMat"}, "values": {"band_gap_eV": 1.4, "gap_type": "direct", "valence_top_at": "Γ", "conduction_bottom_at": "Γ", "least_direct_gap_eV": 1.4, "band_gap_with_spin_orbit_eV": 1.4}, "ground_state": {"method": "r²SCAN+rVV10", "program": "dft", "energy_above_hull_meV_per_atom": 0, "band_gap_eV": 1.03, "magnetic_order": "none"}, "notes_on_the_results": {"notes": ["Spin–orbit coupling doesn't change the gap in r²SCAN on this structure, and so is taken not to change HSE06's."]}, "run_times": {"this_property": ["HSE06 single point with band energies (10 atoms, 48 k-points, bands at 2 k-points): 21 s on 16 vCPUs (AMD EPYC).", "r²SCAN single point, 2 runs (10 atoms): 11 s (45 k-points) and 27 s (160 k-points) on 4 vCPUs (Intel Xeon).", "r²SCAN single point with band energies, 2 runs (10 atoms, 45 k-points): 13 s (bands at 9 k-points) and 34 s (bands at 62 k-points) on 4 vCPUs (Intel Xeon).", "r²SCAN+SOC single point with band energies (10 atoms, 45 k-points, with a search for the band edges over many further k-points): 72 s on 16 vCPUs (Intel Xeon).", "Together these used 30 vCPU-minutes.", "Of these, the runs added for a study of the band edges with spin–orbit coupling (methods run: r²SCAN, r²SCAN+SOC) used 25 vCPU-minutes.", "A calculation may also rest on runs that weren't added for it."]}}